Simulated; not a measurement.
{"formula": "Sr2Ru3O8", "space_group": "C2/m", "property": "shifts of the vibrations at Γ with pressure", "method": {"name": "harmonic modes at Γ, from force constants by displacements in r²SCAN, in cells with 2% less and more volume, with the shape and atoms relaxed, in the same magnetic order", "program": "The DFT code, with our own scripts for the modes and their slopes", "known_error": "We haven't tested a magnet's slopes against measurement, but in 14 insulators without moments, half of 62 measured slopes, all under 10 cm⁻¹ per GPa, were met within 0.4."}, "notes": ["A Grüneisen parameter is −d ln ν/d ln V, and a slope is that times the frequency over the bulk modulus, both at zero pressure and 0 K.", "In our tests, two codes' Grüneisen parameters differed by up to 0.15 for lines above 170 cm⁻¹, and mostly by up to 0.4 for those from 90 to 150, and none under 90 was compared. For a line near 90 cm⁻¹ that pressure softens fast, they were −5.9 and −4.4.", "Polar modes are taken at their transverse frequencies.", "The magnetic order lowers the symmetry, and so splits some lines. Their means are given.", "The cell's angles change too, so the axes' changes needn't add up to the volume's.", "The remaining notes are on the crystal's structure and ground state.", "r²SCAN can choose the wrong magnetic order, or give one to a crystal that really has none."], "caution": "The crystal's structure or ground state is in some doubt; see the notes after the results.", "structure": {"cell": {"a": 11.507, "b": 6.345, "c": 5.272, "beta": 110.9}, "sites": [["Sr", "4i", 0.2804, 0, 0.8296], ["Ru", "2a", 0, 0, 0], ["Ru", "4h", 0, 0.2569, 0.5], ["O", "4i", 0.0929, 0, 0.4059], ["O", "4i", 0.3993, 0, 0.529], ["O", "8j", 0.0982, 0.2154, 0.8869]], "relaxed_in": "r²SCAN", "starting_structure": "a calculated one, made by putting other elements into a structure from the Materials Project or the Crystallography Open Database and relaxing it with the learned potential PET-OMat"}, "values": {"highest_mode_slope_cm-1_per_GPa": 3.9, "highest_mode_gruneisen_parameter": 0.78, "least_gruneisen_parameter_of_modes_from_50_cm-1": -0.7, "modes": [{"frequency_cm-1": 110, "symmetry": "Bg", "allowed_in": "Raman", "gruneisen_parameter": 1.2, "slope_cm-1_per_GPa": 1.1, "kinetic_energy_and_motion": "O 59%, Ru 36%"}, {"frequency_cm-1": 126, "symmetry": "Au", "allowed_in": "infrared", "gruneisen_parameter": 0.8, "slope_cm-1_per_GPa": 0.8, "kinetic_energy_and_motion": "Sr 62%, Ru 31%"}, {"frequency_cm-1": 133, "symmetry": "Bg", "allowed_in": "Raman", "gruneisen_parameter": -0.7, "slope_cm-1_per_GPa": -0.7, "kinetic_energy_and_motion": "Sr 57%, Ru 24%, O 19%"}, {"frequency_cm-1": 139, "symmetry": "Bu", "allowed_in": "infrared", "gruneisen_parameter": 1.7, "slope_cm-1_per_GPa": 1.9, "kinetic_energy_and_motion": "Sr 60%, Ru 31%"}, {"frequency_cm-1": 140, "symmetry": "Ag", "allowed_in": "Raman", "gruneisen_parameter": 1.6, "slope_cm-1_per_GPa": 1.9, "kinetic_energy_and_motion": "Sr 97%"}, {"frequency_cm-1": 146, "symmetry": "Ag", "allowed_in": "Raman", "gruneisen_parameter": 2.2, "slope_cm-1_per_GPa": 2.7, "kinetic_energy_and_motion": "Sr 98%"}, {"frequency_cm-1": 158, "symmetry": "Bu", "allowed_in": "infrared", "gruneisen_parameter": 0.3, "slope_cm-1_per_GPa": 0.5, "kinetic_energy_and_motion": "Ru 41%, Sr 35%, O 25%"}, {"frequency_cm-1": 184, "symmetry": "Bu", "allowed_in": "infrared", "gruneisen_parameter": 1.93, "slope_cm-1_per_GPa": 2.9, "kinetic_energy_and_motion": "Ru 48%, Sr 38%"}, {"frequency_cm-1": 192, "symmetry": "Bg", "allowed_in": "Raman", "gruneisen_parameter": 1.07, "slope_cm-1_per_GPa": 1.7, "kinetic_energy_and_motion": "Ru 38%, Sr 32%, O 29%"}, {"frequency_cm-1": 212, "symmetry": "Au", "allowed_in": "infrared", "gruneisen_parameter": 0.43, "slope_cm-1_per_GPa": 0.7, "kinetic_energy_and_motion": "Ru 81%"}, {"frequency_cm-1": 236, "symmetry": "Bg", "allowed_in": "Raman", "gruneisen_parameter": 1.34, "slope_cm-1_per_GPa": 2.5, "kinetic_energy_and_motion": "Ru 57%, O 43%"}, {"frequency_cm-1": 250, "symmetry": "Bu", "allowed_in": "infrared", "gruneisen_parameter": 0.53, "slope_cm-1_per_GPa": 1.1, "kinetic_energy_and_motion": "O 49%, Ru 47%"}, {"frequency_cm-1": 251, "symmetry": "Ag", "allowed_in": "Raman", "gruneisen_parameter": 0.52, "slope_cm-1_per_GPa": 1.1, "kinetic_energy_and_motion": "O 96%"}, {"frequency_cm-1": 265, "symmetry": "Bg", "allowed_in": "Raman", "gruneisen_parameter": 0.97, "slope_cm-1_per_GPa": 2.1, "kinetic_energy_and_motion": "O 71%, Ru 24%"}, {"frequency_cm-1": 300, "symmetry": "Bu", "allowed_in": "infrared", "gruneisen_parameter": 0.51, "slope_cm-1_per_GPa": 1.2, "kinetic_energy_and_motion": "O 70%, Ru 27%"}, {"frequency_cm-1": 315, "symmetry": "Au", "allowed_in": "infrared", "gruneisen_parameter": 1.17, "slope_cm-1_per_GPa": 3.0, "kinetic_energy_and_motion": "O 95%"}, {"frequency_cm-1": 328, "symmetry": "Ag", "allowed_in": "Raman", "gruneisen_parameter": 0.72, "slope_cm-1_per_GPa": 1.9, "kinetic_energy_and_motion": "Ru 70%, O 28%"}, {"frequency_cm-1": 370, "symmetry": "Bu", "allowed_in": "infrared", "gruneisen_parameter": 0.9, "slope_cm-1_per_GPa": 2.7, "kinetic_energy_and_motion": "O 55%, Ru 44%"}, {"frequency_cm-1": 384, "symmetry": "Ag", "allowed_in": "Raman", "gruneisen_parameter": 0.6, "slope_cm-1_per_GPa": 1.9, "kinetic_energy_and_motion": "O 82%, Ru 18%"}, {"frequency_cm-1": 393, "symmetry": "Bg", "allowed_in": "Raman", "gruneisen_parameter": 1.17, "slope_cm-1_per_GPa": 3.7, "kinetic_energy_and_motion": "O 94%; stretches Ru–O"}, {"frequency_cm-1": 414, "symmetry": "Bu", "allowed_in": "infrared", "gruneisen_parameter": 0.62, "slope_cm-1_per_GPa": 2.1, "kinetic_energy_and_motion": "O 89%; stretches Ru–O"}, {"frequency_cm-1": 423, "symmetry": "Ag", "allowed_in": "Raman", "gruneisen_parameter": 0.63, "slope_cm-1_per_GPa": 2.2, "kinetic_energy_and_motion": "O 96%; stretches Ru–O"}, {"frequency_cm-1": 433, "symmetry": "Au", "allowed_in": "infrared", "gruneisen_parameter": 1.21, "slope_cm-1_per_GPa": 4.2, "kinetic_energy_and_motion": "O 96%; stretches Ru–O"}, {"frequency_cm-1": 470, "symmetry": "Au", "allowed_in": "infrared", "gruneisen_parameter": 1.35, "slope_cm-1_per_GPa": 5.1, "kinetic_energy_and_motion": "O 77%, Ru 23%; stretches Ru–O"}, {"frequency_cm-1": 479, "symmetry": "Bu", "allowed_in": "infrared", "gruneisen_parameter": 1.42, "slope_cm-1_per_GPa": 5.5, "kinetic_energy_and_motion": "O 94%; stretches Ru–O"}, {"frequency_cm-1": 500, "symmetry": "Bu", "allowed_in": "infrared", "gruneisen_parameter": 1.24, "slope_cm-1_per_GPa": 5.0, "kinetic_energy_and_motion": "O 78%, Ru 22%; stretches Ru–O"}, {"frequency_cm-1": 502, "symmetry": "Bg", "allowed_in": "Raman", "gruneisen_parameter": 1.27, "slope_cm-1_per_GPa": 5.1, "kinetic_energy_and_motion": "O 89%; stretches Ru–O"}, {"frequency_cm-1": 520, "symmetry": "Bg", "allowed_in": "Raman", "gruneisen_parameter": 1.03, "slope_cm-1_per_GPa": 4.3, "kinetic_energy_and_motion": "O 95%; stretches Ru–O"}, {"frequency_cm-1": 521, "symmetry": "Au", "allowed_in": "infrared", "gruneisen_parameter": 1.13, "slope_cm-1_per_GPa": 4.8, "kinetic_energy_and_motion": "O 95%; stretches Ru–O"}, {"frequency_cm-1": 528, "symmetry": "Ag", "allowed_in": "Raman", "gruneisen_parameter": 0.9, "slope_cm-1_per_GPa": 3.8, "kinetic_energy_and_motion": "O 96%; stretches Ru–O"}, {"frequency_cm-1": 543, "symmetry": "Bu", "allowed_in": "infrared", "gruneisen_parameter": 1.15, "slope_cm-1_per_GPa": 5.1, "kinetic_energy_and_motion": "O 90%; stretches Ru–O"}, {"frequency_cm-1": 547, "symmetry": "Ag", "allowed_in": "Raman", "gruneisen_parameter": 1.22, "slope_cm-1_per_GPa": 5.4, "kinetic_energy_and_motion": "O 99%; stretches Ru–O"}, {"frequency_cm-1": 551, "symmetry": "Bu", "allowed_in": "infrared", "gruneisen_parameter": 0.82, "slope_cm-1_per_GPa": 3.6, "kinetic_energy_and_motion": "O 85%; stretches Ru–O"}, {"frequency_cm-1": 559, "symmetry": "Au", "allowed_in": "infrared", "gruneisen_parameter": 0.84, "slope_cm-1_per_GPa": 3.8, "kinetic_energy_and_motion": "O 95%; stretches Ru–O"}, {"frequency_cm-1": 605, "symmetry": "Ag", "allowed_in": "Raman", "gruneisen_parameter": 0.92, "slope_cm-1_per_GPa": 4.5, "kinetic_energy_and_motion": "O 100%; stretches Ru–O"}, {"frequency_cm-1": 620, "symmetry": "Ag", "allowed_in": "Raman", "gruneisen_parameter": 0.78, "slope_cm-1_per_GPa": 3.9, "kinetic_energy_and_motion": "O 98%; stretches Ru–O"}], "bulk_modulus_GPa": 124, "percent_change_of_axes_for_1_percent_of_volume": {"a": 0.53, "b": 0.24, "c": 0.22}}, "ground_state": {"method": "r²SCAN", "program": "dft", "energy_above_hull_meV_per_atom": 39, "magnetic_order": "antiferromagnetic"}, "notes_on_the_results": {"notes": ["A separate calculation of its harmonic spectrum, by frozen waves, found no imaginary mode at its own wavevectors.", "The remaining notes are on the crystal's structure and ground state.", "Without a U, the gap in r²SCAN of a compound with moments on an open d shell can be several times too narrow.", "The ground state leaves out spin–orbit coupling, which is strong on Ru, and can change or remove the moments, and with them the order and any gap."]}, "run_times": {"this_property": ["r²SCAN relaxation in a fixed cell, 9 runs (26 atoms, 126 k-points, spin-polarised): from 46 s (1 step) to 3.4 min (8 steps) on 16 vCPUs (AMD EPYC), summing to 16 min.", "r²SCAN finite-difference Γ-point phonons with their ground state, 3 runs (26 atoms, 126 k-points, spin-polarised): 33 to 67 min each on 16 vCPUs (AMD EPYC), summing to 2.3 h.", "Together these used 41 vCPU-hours."]}}